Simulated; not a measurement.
{"formula": "Cs2GeSe4", "space_group": "C2/m", "property": "relaxed structure and formation energy", "method": {"name": "r²SCAN+rVV10", "program": "dft", "known_error": "On compounds with a large volume per atom in our tests, it missed measured formation enthalpies by 0.06 eV per atom and volumes by 1.7% on average. Its competing phases and elements may have used one too. Put on one zero, their energies agreed within 0.13 meV per atom in nine of ten, but about one magnetic run in fifty ended in another state."}, "notes": ["A learned potential took the relaxation's first steps, and DFT finished it. No distortion of lower symmetry was looked for, except any that an order of spins or orbitals brings, so the crystal may be unstable against one.", "The hull is built from a list of measured and predicted phases of these elements, in the same method. Most of those were relaxed by a learned potential and then loosely by DFT, which in a few left the potential's cell as it was.", "A label such as Cs1 counts that element's sites, in the structure's order.", "The formation energy is relative to bcc Cs, diamond Ge and trigonal Se.", "The gap in r²SCAN+rVV10 is typically 20 to 30% too narrow, by our tests."], "structure": {"cell": {"a": 15.293, "b": 7.615, "c": 10.082, "beta": 121.8}, "sites": [["Cs", "4i", 0.0897, 0, 0.3555], ["Cs", "4i", 0.3407, 0, 0.2157], ["Ge", "4i", 0.3415, 0, 0.7966], ["Se", "4i", 0.182, 0, 0.7689], ["Se", "4i", 0.3736, 0, 0.5995], ["Se", "8j", 0.0863, 0.2489, 0.0319]], "relaxed_in": "r²SCAN+rVV10", "before_relaxation": {"source": "a calculated one from the Materials Project", "space_group": "C2/m", "cell": {"a": 15.468, "b": 7.738, "c": 10.258, "beta": 121.63}, "sites": [["Cs", "4i", 0.0918, 0, 0.358], ["Cs", "4i", 0.341, 0, 0.2136], ["Ge", "4i", 0.3428, 0, 0.7973], ["Se", "4i", 0.1848, 0, 0.7697], ["Se", "4i", 0.3742, 0, 0.6029], ["Se", "8j", 0.086, 0.2522, 0.0343]]}}, "values": {"formation_energy_eV_per_atom": -0.94, "energy_above_hull_meV_per_atom": 0, "cohesive_energy_eV_per_atom": 3.29, "band_gap_eV": 2.0, "gap_is_direct": false, "least_direct_gap_eV": 2.08, "density_g_per_cm3": 4.36, "volume_Å3_per_atom": 35.63, "magnetic_order": "none", "dimensions_of_bonding": 3, "is_polar": false, "nearest_neighbours_Å": {"Ge–Se": 2.28, "Se–Se": 2.37, "Cs–Se": 3.63}, "neighbours": {"Cs1": "9 Se at 3.63 to 3.87 Å", "Cs2": "9 Se at 3.63 to 3.83 Å", "Ge": "4 Se (1 at 2.28, 1 at 2.30 and 2 at 2.42 Å) [GeSe₄ tetrahedron, angles 98 to 126°]", "Se1": "1 Ge at 2.30 Å and 5 Cs (1 at 3.63, 1 at 3.65 and 3 at 3.83 Å)", "Se2": "1 Ge at 2.28 Å and 5 Cs at 3.63 to 3.84 Å", "Se3": "1 Se at 2.37 Å, 1 Ge at 2.42 Å (Se–Se–Ge 103°) and 4 Cs (2 at 3.75, 1 at 3.82 and 1 at 3.87 Å)"}, "lowest_mixture_of_other_formulas": [{"formula": "Cs2GeSe3", "space_group": "C2/m", "share_of_atoms": 0.643, "formation_energy_eV_per_atom": -1.071, "structure_is_from": "the Materials Project"}, {"formula": "CsSe4", "space_group": "Pbcm", "share_of_atoms": 0.179, "formation_energy_eV_per_atom": -0.534, "structure_is_from": "the Materials Project"}, {"formula": "CsGeSe3", "space_group": "Cc", "share_of_atoms": 0.179, "formation_energy_eV_per_atom": -0.769, "structure_is_by_analogy": true}], "energy_above_that_mixture_meV_per_atom": -19}, "measured": ["Measured on Cs4Ge2Se8 (monoclinic): density 4.34 g/cm³ (single crystal, calculated from X-ray cell)."], "notes_on_the_results": {"notes": ["The CsGeSe₃ in the mixture lies 8 meV per atom below a measured form, which is in space group Pna2_1 (COD 4002868).", "Learned potentials relaxed some other structures of this formula and put them higher, and DFT didn't calculate them, so one may still be lower. The nearest are in space groups P2_1/c and Pnma, and are estimated to lie about 10 and 30 meV per atom higher.", "The relaxed crystal is itself among the listed phases, one from the Materials Project, and the Materials Project or the COD lists a sample in its space group.", "No moments survive from a start with parallel spins.", "The band gap is indirect, from the zone-boundary point k = (1, 0, 0) to a point near k = (0.17, 0, 0.01). The least direct gap lies at a point near k = (0.67, 0, −0.67). Here k is in the reciprocal axes of the conventional cell."]}, "run_times": {"relaxation_and_ground_state": ["r²SCAN+rVV10 single point (14 atoms, 24 k-points, spin-polarised): 36 s on 4 vCPUs (Intel Xeon Platinum 8488C).", "r²SCAN+rVV10 relaxation, 2 runs (14 atoms): 2.3 min (96 k-points, 2 steps) and 2.3 min (24 k-points, 9 steps) on 4 vCPUs (AMD EPYC).", "r²SCAN+rVV10 single point with band energies (14 atoms, 24 k-points, bands at 60 k-points): 9 s on 16 vCPUs (AMD EPYC).", "r²SCAN+rVV10 single point with band energies, 3 runs (14 atoms, 24 k-points): from 17 s (bands at 40 k-points) to 22 s (bands at 10 k-points) on 4 vCPUs (AMD EPYC 9R45), summing to 57 s.", "Together these used 27 vCPU-minutes."]}}